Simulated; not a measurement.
{"series": "A radical breaks one of a surface atom's bonds (the etchant: X; the surface: Si(100)-(2×1), with one X on each dimer atom; the site: 1; the bond: to *SiX (a dimer bond); the atom's end groups: X; the atom's bonds to the solid: 3; the atom that the radical attacks: the reacting one; the atom's replaced neighbours: 1 Ge)", "what_changes": "the halogen X", "about": "These values are gathered from the members' own records, and the series may have further members that aren't given here. A pair of members is compared in the methods that have both. The methods disagree on it if two put it in opposite orders, each by more than any stated margin, and it's otherwise too close to tell if one is within that margin. Signs are counted likewise. A percentage is null where the mean size is within the margin. Agreement between methods doesn't show that they're right.", "quantities": [{"quantity": "the reaction energy, in eV", "methods_and_checks": [{"for": ["F"], "about": "Plane-wave PAW DFT on slabs in the DFT code, with no zero-point terms. A learned potential proposed the structures, r²SCAN+rVV10 converged them, and any other method is a single point on those. For five abstractions of H from silanes and germane by H or Br atoms in the gas, whose measured activation energies are 0.03 to 0.22 eV, r²SCAN+rVV10 and HSE06-D3(BJ) gave no barrier, and CCSD(T) on r²SCAN+rVV10's paths was 67% too low, so all missed our mark. The highest step of one atom's removal didn't predict the measured activation energies of eight whole etches of Si and SiO₂, and missed our mark. Three of those, all by halogens or their atoms, had a stage for which no path to a stable product was found, and the other five were off by 0.8 eV on average (about 80%). RPBE has no dispersion term, so can put a state that dispersion binds, as it does a large adsorbed molecule, far too high. The methods' agreement is therefore also counted without it."}, {"for": ["Cl"], "about": "Plane-wave PAW DFT on slabs in the DFT code, with no zero-point terms. A learned potential proposed the structures, r²SCAN+rVV10 converged them, and any other method is a single point on those. For five abstractions of H from silanes and germane by H or Br atoms in the gas, whose measured activation energies are 0.03 to 0.22 eV, r²SCAN+rVV10 and HSE06-D3(BJ) gave no barrier, and CCSD(T) on r²SCAN+rVV10's paths was 67% too low, so all missed our mark. The highest step of one atom's removal didn't predict the measured activation energies of eight whole etches of Si and SiO₂, and missed our mark. Three of those, all by halogens or their atoms, had a stage for which no path to a stable product was found, and the other five were off by 0.8 eV on average (about 80%). RPBE has no dispersion term, so can put a state that dispersion binds, as it does a large adsorbed molecule, far too high. The methods' agreement is therefore also counted without it. A value “on a cluster” is a hybrid's on the slab, corrected to the named method on a cluster that is cut from it, and so isn't independent of that hybrid's."}], "members": [{"member": "F", "note": "Its own record lists a doubt. One of its states has partly filled levels, and so no true spin state. It's to the lowest product found. The first search's product gives -3.84 eV in r²SCAN+rVV10.", "r²SCAN+rVV10": -4.07, "HSE06-D3(BJ)": -3.84, "rev-vdW-DF2": -4.14, "RPBE": -3.57}, {"member": "Cl", "note": "Its own record lists a doubt.", "r²SCAN+rVV10": -1.6, "HSE06-D3(BJ)": -1.6, "rev-vdW-DF2": -1.56, "RPBE": -0.74, "ωB97M-V on a cluster": -1.57}], "agreement": {"margin": 0.03, "all methods but RPBE and ωB97M-V on a cluster": {"on_each_member's_sign": {"agree": 2, "disagree": 0}, "on_each_pair's_order": {"agree": 1, "disagree": 0}}, "all methods": {"on_each_member's_sign": {"agree": 2, "disagree": 0}, "on_each_pair's_order": {"agree": 1, "disagree": 0}}, "HSE06-D3(BJ) against r²SCAN+rVV10": {"on_each_member's_sign": {"agree": 2, "disagree": 0}, "on_each_pair's_order": {"agree": 1, "disagree": 0}, "mean_difference": 0.115, "mean_absolute_difference_as_percent_of_the_mean_size": 4.1, "mean_absolute_difference_in_changes_between_members_as_percent_of_their_mean_size": 9.3}, "rev-vdW-DF2 against r²SCAN+rVV10": {"on_each_member's_sign": {"agree": 2, "disagree": 0}, "on_each_pair's_order": {"agree": 1, "disagree": 0}, "mean_difference": -0.015, "mean_absolute_difference_as_percent_of_the_mean_size": 1.9, "mean_absolute_difference_in_changes_between_members_as_percent_of_their_mean_size": 4.5}, "RPBE against r²SCAN+rVV10": {"on_each_member's_sign": {"agree": 2, "disagree": 0}, "on_each_pair's_order": {"agree": 1, "disagree": 0}, "mean_difference": 0.68, "mean_absolute_difference_as_percent_of_the_mean_size": 24.0, "mean_absolute_difference_in_changes_between_members_as_percent_of_their_mean_size": 14.6}}}]}